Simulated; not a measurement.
{"formula": "Ag5Zn2F12", "space_group": "C2/m", "property": "band gap and magnetic moments under pressure", "method": {"name": "r²SCAN, from cells of slightly less and more volume with the shape and atoms relaxed, at 0 K", "program": "dft", "known_error": "In our tests of r²SCAN on nine mostly stiff crystals without moments, the gap's dE/d ln V was on average 1.0 eV from the measured one and its dE/dP 7 meV per GPa, though a soft crystal's error per GPa can be many times that, and those tests say nothing of a magnet's slopes."}, "notes": ["The remaining notes are on the crystal's structure and ground state.", "r²SCAN can choose the wrong magnetic order, or give one to a crystal that really has none."], "caution": "Some of these results are doubtful; see the notes after them.", "values": {"gap_slope_with_pressure_meV_per_GPa": -25.8, "gap_slope_with_log_volume_eV": 1.2, "least_direct_gap_slope_with_log_volume_eV": 1.18, "log_moment_slope_with_log_volume": 0.35, "hydrostatic_bulk_modulus_GPa": 46.7}, "structure": {"cell": {"a": 12.409, "b": 6.036, "c": 7.321, "beta": 104.73}, "sites": [["Ag", "2a", 0, 0, 0], ["Ag", "4i", 0.2925, 0, 0.6526], ["Ag", "4i", 0.3297, 0, 0.1276], ["Zn", "4h", 0, 0.2434, 0.5], ["F", "4i", 0.0391, 0, 0.3457], ["F", "4i", 0.4757, 0, 0.6664], ["F", "8j", 0.1331, 0.2405, 0.0442], ["F", "8j", 0.1634, 0.2683, 0.6477]], "relaxed_in": "r²SCAN", "starting_structure": "a calculated one from the Alexandria database"}, "ground_state": {"method": "r²SCAN", "program": "dft", "energy_above_hull_meV_per_atom": 32, "band_gap_eV": 0.37, "magnetic_order": "antiferromagnetic", "kind_of_order_is_decided_in_this_method": false}, "notes_on_the_results": {"notes": ["With 1% less and more volume (steps of 0.01 in ln V), and the shape and atoms relaxed, in the same magnetic order, the pressure changes by +0.50 and −0.43 GPa, which is a bulk modulus of 46.7 GPa. Each 1% of volume changes a by 0.25%, b by 0.11% and c by 0.63%, and the angles too.", "The r²SCAN gap changes by −12 meV when squeezed and by +12 meV when stretched, so dE/d ln V is 1.20 eV and dE/dP is −25.8 meV per GPa.", "The least direct gap changes by −12 meV when squeezed and by +12 meV when stretched, so its dE/d ln V is 1.18 eV and its dE/dP is −25.2 meV per GPa.", "The integral of the spin density's size, which is 0.13 μB per atom, changes by −0.36% when squeezed and by +0.33% when stretched, so d ln m/d ln V is 0.35.", "Its elastic constants didn't settle whether the structure is mechanically stable, and these results are for it with its symmetry kept.", "The remaining notes are on the crystal's structure and ground state.", "The magnetic order is undecided, since the lowest states are too close to rank with confidence.", "Without a U, the gap in r²SCAN of a compound with moments on an open d shell can be several times too narrow."]}, "run_times": {"this_property": ["r²SCAN relaxation in a fixed cell, 7 runs (38 atoms, 72 k-points, spin-polarised): from 45 s (1 step) to 2.7 min (6 steps) on 16 vCPUs, summing to 13 min.", "r²SCAN single point with band energies, 3 runs (38 atoms, 72 k-points, spin-polarised): from 41 s (bands at 52 k-points) to 68 s (bands at 29 k-points) on 16 vCPUs (Intel Xeon), summing to 2.8 min.", "Together these used 4.3 vCPU-hours."]}}